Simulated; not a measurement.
{"formula": "Ta4Ru5Ga", "space_group": "P4/mmm", "property": "magnetic ground state among collinear orders", "method": {"name": "r²SCAN", "program": "dft", "known_error": "On metals with no moment on V to Ni or in an f shell in our tests, it told rightly whether a magnet has a net moment or is an antiferromagnet in 4 of 7, gave moments to 7 of 18 that have no magnetic order, and made weak magnets' moments several times too large. Its competing phases and elements may have used any of our builds. Put on one zero, their energies agreed within 0.13 meV per atom in nine of ten, but about one magnetic run in fifty ended in another state."}, "notes": ["The moments are spins alone, and a site's is that within a sphere whose radius is about 0.4 of its atom's shortest bond.", "A label such as Ru1 counts that element's sites, in the structure's order.", "The values with spin–orbit coupling rest on a further run, with no atom moved and the spins started along c. All the others leave it out."], "caution": "Some of these results are doubtful; see the notes after them.", "values": {"magnetic_order": "ferromagnetic", "kind_of_order_is_decided_in_this_method": false, "net_moment_μB_per_formula_unit": 0.69, "magnetisation_T": 0.053, "site_moments_μB": {"Ru1": 0.27, "Ru2": 0.17}, "spin_polarisation_at_fermi_level_percent": -19, "with_spin_orbit": {"sizes_of_spin_moments_μB": {"Ru": {"from": 0.01, "to": 0.3}}, "net_spin_moment_μB_per_formula_unit": 0.78}, "without_it_on_the_same_k_points": {"sizes_of_spin_moments_μB": {"Ru": {"from": 0.01, "to": 0.32}}, "net_spin_moment_μB_per_formula_unit": 0.84}, "list_of_orders": [{"order": "parallel spins", "energy_meV_per_magnetic_atom": 0}, {"order": "spins opposed in none of the Ru1–Ru1 pairs at 3.08 Å, none of the Ru1–Ru2 pairs at 4.60 Å and all of the Ru2–Ru2 pairs at 9.26 Å", "energy_meV_per_magnetic_atom": 0.1}, {"order": "spins opposed in all of the Ru1–Ru1 pairs at 3.08 Å, all of the Ru1–Ru2 pairs at 4.60 Å and all of the Ru2–Ru2 pairs at 9.26 Å (0.3 μB on only 1/3 of the Ru)", "energy_meV_per_magnetic_atom": 0.9}]}, "structure": {"cell": {"a": 3.079, "c": 16.138}, "sites": [["Ta", "2g", 0, 0, 0.1046], ["Ta", "2g", 0, 0, 0.3108], ["Ru", "1c", 0.5, 0.5, 0], ["Ru", "2h", 0.5, 0.5, 0.2126], ["Ru", "2h", 0.5, 0.5, 0.4067], ["Ga", "1b", 0, 0, 0.5]], "relaxed_in": "r²SCAN", "starting_structure": "a calculated one from the Alexandria database"}, "ground_state": {"method": "r²SCAN", "program": "dft", "energy_above_hull_meV_per_atom": 89}, "notes_on_the_results": {"notes": ["By their coarse meshes of k-points, the list's energies can be several meV off.", "The polarisation is averaged over about 0.1 eV, and is negative since it favours the minority spin.", "The magnetic order is undecided, since the lowest states are too close to rank with confidence. One of them has opposed spins and no net moment, and the values are for another. DFT often gives a metal weak moments that the real one lacks, so this one's may not be real.", "No state is clearly lower than this one, of those found from 13 collinear starts. The list's distances and energies, per magnetic atom, are from rougher runs with fewer k-points, on the structure relaxed from parallel spins. With the two compared states relaxed and with the full k-points, the best other state lies 0.1 meV per magnetic atom lower. That is so slight that parallel spins are shown by convention. The list leaves out further states, from +1.0 up. The atoms that count as magnetic here are 3/5 of the Ru."]}}